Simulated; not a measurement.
{"formula": "Na3CrV2Te6", "space_group": "C2/m", "property": "electric field gradients and quadrupole couplings", "method": {"name": "r²SCAN+rVV10", "program": "dft", "known_error": "In our tests on 74 crystals, none a known magnet or with a U, 83 quadrupole couplings lay typically 10% from the measured ones, but small ones can be far off, and in four salts with nearly degenerate d orbitals Fe's Mössbauer splittings were mostly 1.6 to 3 times too large."}, "notes": ["The gradients are for atoms at rest. Vzz is the tensor's principal value of largest size. A coupling is the size of eQVzz/h, for the isotope's tabulated quadrupole moment Q (Stone, IAEA, INDC(NDS)-0833, 2021). A site's number counts its element's sites in the structure's order.", "Spin–orbit coupling is left out, which can move the gradients at and beside Te. In our tests it moved some heavy elements' by next to nothing, and Bi's in Bi₂Se₃ by over half.", "The gradients are those of the magnetic state, whose order, uneven filling of the orbitals or slight distortion can give a site a gradient or an asymmetry that the structure's symmetry forbids. Where it makes a site's atoms differ, the largest is given. An NQR line leaves out the hyperfine field of that order, which would split it.", "The remaining notes are on the crystal's structure and ground state.", "r²SCAN+rVV10 can give a metal moments that are too large, or that the real one lacks, and can choose the wrong order."], "caution": "Some of these results are doubtful; see the notes after them.", "structure": {"cell": {"a": 7, "b": 11.959, "c": 7.752, "beta": 107.34}, "sites": [["Na", "2a", 0, 0, 0], ["Na", "4g", 0, 0.3251, 0], ["Cr", "2d", 0, 0.5, 0.5], ["V", "4h", 0, 0.1524, 0.5], ["Te", "4i", 0.2484, 0, 0.7178], ["Te", "8j", 0.2284, 0.3325, 0.7021]], "relaxed_in": "r²SCAN+rVV10", "starting_structure": "a calculated one from the Alexandria database"}, "values": {"sites": {"Na1": {"Vzz_1e21_V_per_m2": -0.2, "asymmetry": 0.44, "Vzz_axis": "at 76° to its shortest bond (to Te)", "isotope": "23Na", "quadrupole_coupling_size_MHz": 0.5, "highest_NQR_line_MHz": 0.258}, "Na2": {"Vzz_1e21_V_per_m2": -0.21, "asymmetry": 0.32, "Vzz_axis": "along c", "isotope": "23Na", "quadrupole_coupling_size_MHz": 0.522, "highest_NQR_line_MHz": 0.265}, "Cr": {"Vzz_1e21_V_per_m2": 1.7, "asymmetry": 0.86, "isotope": "53Cr", "quadrupole_coupling_size_MHz": 6.15, "highest_NQR_line_MHz": 3.43}, "V": {"Vzz_1e21_V_per_m2": -2.33, "asymmetry": 0.4, "isotope": "51V", "quadrupole_coupling_size_MHz": 2.93, "highest_NQR_line_MHz": 0.618}, "Te1": {"Vzz_1e21_V_per_m2": -12.3, "asymmetry": 0.91}, "Te2": {"Vzz_1e21_V_per_m2": -8.43, "asymmetry": 0.7}}}, "ground_state": {"method": "r²SCAN+rVV10", "program": "dft", "energy_above_hull_meV_per_atom": 8, "magnetic_order": "ferromagnetic", "kind_of_order_is_decided_in_this_method": false}, "notes_on_the_results": {"notes": ["At Cr, V, Te1 and Te2, a coarser mesh of k-points may change the gradient by up to a quarter, or by 0.04 × 10²¹ V/m² where it is small.", "Where the asymmetry is near 1, Vzz's sign and axis say little.", "The remaining notes are on the crystal's structure and ground state.", "The magnetic order is undecided, since the lowest states are too close to rank with confidence."]}, "run_times": {"this_property": ["r²SCAN+rVV10 single point with electric field gradients, 2 runs (12 atoms, spin-polarised): 72 s (648 k-points) and 84 s (294 k-points) on 16 vCPUs."]}}